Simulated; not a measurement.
{"property": "capture of carriers at a defect's level", "host": "rock-salt MgO", "formula": "MgO", "space_group": "Fm-3m", "defect": "Ti on a site of Mg", "symbol": "Ti_Mg", "level": "(+1/0)", "series": ["Capture at the levels of Ti_Mg in rock-salt MgO", "Capture at the (+1/0) level of Ti_Mg in rock-salt MgO, alone and with a neighbouring defect", "Capture at the (+1/0) level of defects on a site of Mg in rock-salt MgO", "Capture at the (+1/0) level of Ti on a cation's site, in several hosts"], "method": "Every value is calculated by DFT, and not measured, in our plane-wave PAW DFT code. Each is under its method's name: the screened hybrid HSE06; DD-r²SCAN, which is r²SCAN with a share of 1/ε∞ = 0.333 of unscreened exact exchange; the middle-range hybrid HISS; or plain r²SCAN, whose gap is too narrow. The cell has 160 sites, on r²SCAN's lattice, with one mean-value k-point and smooth cutoffs centred on 510 eV (HSE06 and HISS) and 540 eV (DD-r²SCAN and r²SCAN). Each charge's start came from a search of many sites, shapes and spins in r²SCAN and HSE06, on an earlier build. HSE06 relaxed those starts. To find two states that a downhill path joins, one charge's structure is then given the other charge and relaxed. Each method relaxed both states at those spins, and followed each along the line through the minima, with closed shells kept unpolarised. Lower electronic states were searched for at both minima's structures, and not at the other points. The points take a looser SCF tolerance than the default, which moved a test's energy by under 0.2 meV. Where the carrier leaves its orbital on the defect, the difference of the two curves is extended as a straight line. Levels have Kumagai and Oba's correction (Phys. Rev. B 89, 195205), and count from that method's own band edges. The ions beyond the cell are added, as a second vibration that a point charge displaces, to the relaxation energies, Huang–Rhys factors, light, barriers and cross-sections. Cross-sections follow Alkauskas, Yan and Van de Walle (Phys. Rev. B 90, 075202), on each method's anharmonic curves. All take HSE06's electron–phonon coupling with the bands within 26 meV of the edge, uncorrected for the cell's charge, and a point charge's Sommerfeld factor at HSE06's harmonic mean mass. That analysis is by our own code. There is no spin–orbit coupling, dispersion term, vibrational entropy or narrowing of the gap by vibrations.", "lab_check": {"result": "This kind missed most of the marks that were set before it was compared with measurements. Only its levels passed. The figures are HSE06's, mostly for Si, Ge and GaN, and no gate oxide or silicon nitride was checked.", "levels": "Passed in HSE06 and DD-r²SCAN, and missed in the other two. 55 of 57 were found, and missed by 0.13 eV on average (10% of the gap), and by up to 0.67. DD-r²SCAN's missed by 0.13, HISS's by 0.18 and r²SCAN's by 0.28. Differences within a host missed by 0.14 eV, which is 90% of their mean size, though those over 0.2 eV had the right sign in 93% of pairs. The only three in oxides (Ga₂O₃ and ZnO) were all about 0.4 eV too shallow (34 to 71% of their depth). HSE06's gaps of GaN and AlN are 8% too narrow, and the other hybrids' 5 to 16% too wide. Oxides' gaps may be further off.", "relaxation_energies": "Missed. 20 were too large by 0.17 eV on average (53% of the measured mean), as an offset and not a factor, and the other hybrids' were larger still. In GaN about 0.07 eV of that comes from how the measured ones are defined. Changes within a host were good to 28%, and those over 0.1 eV had the right sign in 96% of pairs. Ten phonon energies were 37% too low, largely as they leave out the ions beyond the cell.", "light": "Missed. All 16 energies were too low, by 0.45 eV on average (17%; DD-r²SCAN's missed by 12% and HISS's by 11%) and by up to 1.3 in ZnO, though changes over 0.2 eV within a host all had the right sign. Ten widths in GaN were within 11% on average, but their order was unreliable.", "cross_sections": "Missed badly. 30 of 44 got a value. The 16 that release under three times their relaxation energy were off by a median factor of 10, and by up to 10⁵. The other 14 were off by a median factor of about 6,000, and by up to 10¹⁰ or more, nearly all too low, as were all 7 at attractive centres.", "barriers": "Missed. The cross-sections' own had a value for only 11, which missed by 0.02 eV on average, or as much as their size. Of the 16 classical barriers on the curves, 8 were under 0.1 eV, and the rest were 0.12 to 2.3 eV. So a high barrier or a small cross-section here doesn't show that the real capture is slow."}, "known_error": "A random sample, of 69 levels of 25 defects, was repeated in HSE06 in a cell about twice as large, at one k-point. In gaps over 2 eV the levels moved by 0.3% of the gap on average, the relaxation energies by 1.5% of their mean and the barriers by 5% of theirs. In narrower gaps those were 1.3%, 7% and 27%, the last mostly in a few cases. Cross-sections typically moved under twofold, but at worst by over 10⁵ (in Ge). By the later, fuller set of those repeats, about one in nine distances between the minima, and one in seven Huang–Rhys factors, moved by 10% or more. Searching 26 crossings in all coordinates changed their barriers by about 20% of their mean, and lowered 5 by over 0.1 eV. In a small cell, VASP's HSE06 repeated 172 sums of the two relaxation energies to 0.3% of their mean in the wider gaps, and to 0.5% in the narrower. In one more it ended in another electronic state, and was 55% higher. A barrier that rests on an extended curve is rough. Searching 61 defects again, with three times the random moves, found a lower state at 7 of their 183 stable charges (4%).", "definitions": "Q is the mass-weighted distance along the straight line from the higher charge's minimum (x = 0) to the lower's (x = 1). A charge's relaxation energy is its energy at the other's structure above its own minimum. Its phonon energy is from the cell's curvature along Q about that minimum, and its Huang–Rhys factor counts the phonons in its relaxation. A barrier on the curves is the least classical energy at which the two states meet, with the carrier at its band's edge. Tunnelling or a crossing off the line can make a real activation energy far lower, and a repulsive centre's field adds to it. Marcus's is (released − λ)²/4λ, for the mean relaxation energy λ, where the two are within twofold. A capture is inverted if it releases more than the final charge's relaxation energy. Light's energies are vertical ones, between the level and that band's edge. They're given where they lie in the gap and both charges keep the carrier on the defect, and don't show that it glows. A width is at half height, for a Gaussian. It takes one vibration along the line for all those in the cell, and so is narrower than they would give wherever soft and stiff ones both take part. A cross-section is for direct capture by many phonons alone, into one final structure, and is the coefficient over √(3kT/m), with the density-of-states mass. It leaves out capture through excited or hydrogen-like states, other vibrations, Auger capture and light, so a real one can be far larger. The carrier is taken to be in its band, though many oxides trap holes by themselves. A host's atom between the sites, with an empty site beside it, has sometimes just swung aside by about 1 Å, with its bonds whole. A small v is a vacancy.", "notes_with_values_in_HSE06_unless_they_name_another_method": ["Some of these results are doubtful; see the notes after them."], "band_gap_eV": {"HSE06": 6.54, "DD-r²SCAN": 8.62, "HISS": 7.81, "r²SCAN": 5.69}, "level_above_valence_band_eV": {"HSE06": 4.95, "DD-r²SCAN": 5.89, "HISS": 5.45, "r²SCAN": 4.22}, "distance_between_the_minima_u½Å": {"HSE06": 1.15, "DD-r²SCAN": 1.17, "HISS": 1.16, "r²SCAN": 1.12}, "longest_move_of_an_atom_Å": {"HSE06": 0.12, "DD-r²SCAN": 0.13, "HISS": 0.13, "r²SCAN": 0.12}, "part_of_each_relaxation_energy_from_ions_beyond_the_cell_eV": 0.42, "states": [{"charge": 1, "net_spin_μB": 1, "structure_in_HSE06": "One Ti lies on a 6-fold site of Mg, with 6 O at 2.01 to 2.09 Å.", "relaxation_energy_eV": {"HSE06": 1.3, "DD-r²SCAN": 1.39, "HISS": 1.39, "r²SCAN": 1.25}, "phonon_energy_meV": {"HSE06": 77, "DD-r²SCAN": 79, "HISS": 79, "r²SCAN": 76}, "Huang_Rhys_factor": {"HSE06": 16.0, "DD-r²SCAN": 17.0, "HISS": 17.0, "r²SCAN": 16.0}}, {"charge": 0, "net_spin_μB": 2, "structure_in_HSE06": "One Ti lies on a 6-fold site of Mg, with 6 O at 2.14 to 2.20 Å.", "relaxation_energy_eV": {"HSE06": 1.31, "DD-r²SCAN": 1.39, "HISS": 1.4, "r²SCAN": 1.25}, "phonon_energy_meV": {"HSE06": 76, "DD-r²SCAN": 77, "HISS": 78, "r²SCAN": 75}, "Huang_Rhys_factor": {"HSE06": 17.0, "DD-r²SCAN": 17.0, "HISS": 17.0, "r²SCAN": 16.0}}], "electron_capture": {"reaction": "Ti_Mg(+1) + e⁻ → Ti_Mg(0)", "centre": "attractive", "energy_released_eV": {"HSE06": 1.59, "DD-r²SCAN": 2.73, "HISS": 2.36, "r²SCAN": 1.47}, "barrier_rests_on_an_extended_curve_in": "HSE06, DD-r²SCAN, HISS and r²SCAN", "barrier_on_the_curves_eV": {"HSE06": 0.01, "r²SCAN": 0.01}, "Marcus's_barrier_eV": {"HSE06": 0.01, "DD-r²SCAN": 0.32, "HISS": 0.17, "r²SCAN": 0.01}, "emitted_light_eV": {"HSE06": 0.27, "DD-r²SCAN": 1.33, "HISS": 0.96, "r²SCAN": 0.21}, "absorbed_light_that_frees_the_carrier_eV": {"HSE06": 2.89, "DD-r²SCAN": 4.11, "HISS": 3.74, "r²SCAN": 2.71}, "no_cross_section": "No usable electron–phonon coupling was obtained."}, "hole_capture": {"reaction": "Ti_Mg(0) + h⁺ → Ti_Mg(+1)", "centre": "neutral", "energy_released_eV": {"HSE06": 4.95, "DD-r²SCAN": 5.89, "HISS": 5.45, "r²SCAN": 4.22}, "barrier_rests_on_an_extended_curve_in": "HSE06, DD-r²SCAN, HISS and r²SCAN", "barrier_on_the_curves_eV": {"HSE06": "over 2.5", "DD-r²SCAN": "over 2.5", "HISS": "over 2.5"}, "Marcus's_barrier_eV": {"HSE06": "over 2.5", "DD-r²SCAN": "over 2.5", "HISS": "over 2.5", "r²SCAN": 1.77}, "emitted_light_eV": {"HSE06": 3.65, "DD-r²SCAN": 4.51, "HISS": 4.07, "r²SCAN": 2.98}, "absorbed_light_that_frees_the_carrier_eV": {"HSE06": 6.27, "DD-r²SCAN": 7.29, "HISS": 6.85, "r²SCAN": 5.48}, "no_cross_section": "No usable electron–phonon coupling was obtained."}, "agreement_between_methods": {"the_level_lies": {"in the gap's upper half": "HSE06, DD-r²SCAN, HISS and r²SCAN"}, "the_lower_barrier_on_the_curves_is": {"the electron's": "HSE06, DD-r²SCAN, HISS and r²SCAN"}, "the_electron's_capture_is": {"inverted": "HSE06, DD-r²SCAN, HISS and r²SCAN"}, "the_hole's_capture_is": {"inverted": "HSE06, DD-r²SCAN, HISS and r²SCAN"}, "range_of_λ_among_the_hybrids_as_percent_of_its_mean": 6}, "atoms_in_HSE06": {"orbital_that_takes_the_carrier": "By Löwdin's projections at x = 0.5 and one k-point, which can make like atoms differ, it has 88% on Ti1 (mostly d), and 0% on the half of the atoms that is furthest from the defect.", "bonds_and_near_distances_that_change_most_Å_from_+1_to_0": ["Mg3–O2 2.214 → 2.074", "Mg2–O1 2.214 → 2.074", "O2–Ti1 2.014 → 2.139", "O1–Ti1 2.014 → 2.139", "O4–Mg1 2.136 → 2.030", "O3–Ti1 2.089 → 2.196"], "columns": "atom | place at x = 0, in Å from the defect's middle | move to x = 1, in Å | moments at x = 0 and 1, in μB | Bader charges likewise", "nearest_atoms": ["Ti1 | 0.00 0.00 0.00 | 0.00 0.00 0.00 | 0.85 1.60 | 2.02 1.51", "O1 | 2.01 0.00 0.00 | 0.12 0.00 0.00 | -0.01 0.03 | -1.64 -1.70", "O2 | -2.01 0.00 0.00 | -0.12 0.00 0.00 | -0.01 0.03 | -1.64 -1.70", "O3 | 0.00 0.00 -2.09 | 0.00 0.00 -0.11 | 0.03 0.05 | -1.66 -1.71", "O4 | 0.00 0.00 2.09 | 0.00 0.00 0.11 | 0.03 0.05 | -1.66 -1.71", "O5 | 0.00 2.09 0.00 | 0.00 0.05 0.00 | 0.03 0.03 | -1.66 -1.70", "O6 | 0.00 -2.09 0.00 | 0.00 -0.05 0.00 | 0.03 0.03 | -1.66 -1.70", "Mg1 | 0.00 0.00 4.23 | 0.00 0.00 0.00 | 0.00 0.00 | 1.74 1.74", "Mg2 | 4.23 0.00 0.00 | -0.01 0.00 0.00 | 0.00 0.00 | 1.74 1.74", "Mg3 | -4.23 0.00 0.00 | 0.01 0.00 0.00 | 0.00 0.00 | 1.74 1.74"]}, "curves_in_HSE06": {"columns": "x | Q in u½Å | the cell's energy in eV above its own minimum, of Ti_Mg(+1) | of Ti_Mg(0). Brackets mark a point that the curve leaves out, as one charge's electrons are changing their state there or before it, and a dash one that wasn't obtained.", "points": ["-1.58 | -1.82 | 2.616 | –", "-1.18 | -1.36 | 1.413 | –", "-0.79 | -0.90 | 0.610 | (2.388)", "-0.39 | -0.45 | 0.146 | (1.720)", "0.00 | 0.00 | 0.000 | (0.894)", "0.25 | 0.29 | 0.058 | 0.511", "0.50 | 0.57 | 0.228 | 0.227", "0.75 | 0.86 | 0.507 | 0.057", "1.00 | 1.15 | (0.884) | 0.000", "1.39 | 1.60 | (1.659) | 0.140", "1.82 | 2.08 | – | 0.601", "2.24 | 2.57 | – | 1.400", "2.69 | 3.08 | – | 2.611"]}, "host_crystal": {"primitive_cell_Å": ["2.1019 -2.1019 0.0000", "-2.1019 0.0000 -2.1019", "2.1019 2.1019 0.0000"], "supercell_matrix": [[1, 4, 5], [-1, -2, 3], [3, -2, -1]], "nearest_image_Å": 12.6, "means_over_directions_in_r²SCAN": {"optical_permittivity": 3.01, "static_permittivity": 9.8, "mean_longitudinal_optical_phonon_meV": 89}, "masses_of_one_band_and_valley_in_HSE06": {"electron": {"density_of_states": 0.36, "harmonic_mean": 0.36}, "hole": {"density_of_states": 2.3, "harmonic_mean": 0.86}}}, "notes_on_the_results": {"notes_with_values_in_HSE06_unless_they_name_another_method": ["In HSE06, DD-r²SCAN, HISS and r²SCAN the carrier changes its orbital on the defect between the minima. The curves keep to one orbital, so barriers beyond that change are less sure."]}, "run_times": ["HSE06 relaxation and search for lower electronic states in our DFT code, 3 runs (160 atoms): 25 to 43 s each on one H100.", "HSE06 in our DFT code: both charges' relaxations, the points of both curves, and the searches for lower electronic states (160 atoms): 278 s on one H100.", "HSE06 relaxation of the perfect supercell, and band edges in the primitive cell, in our DFT code (160 atoms): 14 s on one H200.", "DD-r²SCAN in our DFT code: both charges' relaxations, the points of both curves, and the searches for lower electronic states (160 atoms): 451 s on one H100.", "DD-r²SCAN relaxation of the perfect supercell, and band edges in the primitive cell, in our DFT code (160 atoms): 20 s on one H200.", "HISS in our DFT code: both charges' relaxations, the points of both curves, and the searches for lower electronic states (160 atoms): 358 s on one H100.", "HISS relaxation of the perfect supercell, and band edges in the primitive cell, in our DFT code (160 atoms): 35 s on one H200.", "r²SCAN in our DFT code: both charges' relaxations, the points of both curves, and the searches for lower electronic states (160 atoms): 1,509 s on 32 vCPUs (AMD EPYC 9755).", "r²SCAN relaxation of the perfect supercell, and band edges in the primitive cell, in our DFT code (160 atoms): 13 s on 32 vCPUs (AMD EPYC)."]}